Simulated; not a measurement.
{"material": "amorphous SiO₂/largely crystalline HfO₂ with an oxide layer of 75% Rb and 25% Ta", "family": "dipole layers between amorphous silica and largely crystalline hafnia", "design": {"dopant": "Ta", "codopant": "Rb", "share": 75}, "added_cations_1e14_per_cm2": {"Rb": 5.44, "Ta": 1.81}, "method": "Learned potentials made this structure. NEP89 quenched the two films, and PET-MAD relaxed them, and then, with every mass set to 25 u, melted the middle of the stack at 5000 K, held it at 3200 K for 4.5 ps, cooled it to 1400 K in 9 ps and then to 100 K, and relaxed it. r²SCAN at 500 eV (PAW, Γ point, dipole correction) then relaxed it for up to 12 steps, towards 0.12 eV/Å. Atoms tagged 0 stayed where the potentials put them, and those tagged 2 moved as one body. The undoped stacks' and crystalline oxides' values were calculated beforehand in the DFT code, with the same PAW files. A threshold shift is the vacuum step of a blank, which is the same stack with a layer of HfO₂, less this stack's.", "check_against_measurements": "This method missed its check: for six elements, differences between mean shifts were 0.32 V off, where 0.25 was allowed and predicting no change gives 0.44. That supports a large change's direction, and not its size. The other quantities are unchecked. No measured shift was compared for Rb.", "limits": "There is no silicon channel, gate metal or fixed charge, and the layer was put at the interface by hand. The potentials have no explicit long-range electrostatics. PET-MAD's energies favour large dipoles more than r²SCAN's do, so it probably exaggerates differences between layers. The slab's free faces can set its gap. The melt's height is fixed by an assumed volume for each oxide, which the added thickness mostly repeats.", "note": "This is one small glass. Its step scatters from glass to glass by 0.6 to 1.2 V, depending on the layer, so only the mean of many is a prediction. A state's shares are as the DFT code divides it among the atoms, and another division would give other shares.", "zero_of_the_shifts": "The blank only adds HfO₂ to HfO₂, which should shift nothing, yet its vacuum step lies 0.26 ± 0.05 V from that of the stack with no layer, for an unknown cause. So the zero of these shifts is unsure by about that much, and those from the blank were mostly more negative than the measured ones.", "threshold_shift_of_all_cells_V": {"mean": -1.514, "standard_error": 0.102, "cells": 122, "mean_from_the_stack_with_no_layer": -1.242}, "r2SCAN": {"vacuum_step_hafnia_less_silica_eV": -1.188, "slab_gap_eV": 3.118, "highest_filled_state_shares": {"Si": 0.07, "O": 0.93, "Hf": 0.0, "Rb": 0.0, "Ta": 0.0}, "lowest_empty_state_shares": {"Si": 0.0, "O": 0.43, "Hf": 0.56, "Rb": 0.0, "Ta": 0.01}, "threshold_shift_V": 0.028, "largest_force_left_eV_per_angstrom": 0.076, "dopants": {"Rb": {"effective_coordination_number": 5.6, "oxygen_bond_angstrom": 2.895, "share_of_its_oxygens_on_Si": 0.54, "share_of_its_oxygens_on_Hf": 0.46}, "Ta": {"effective_coordination_number": 5.65, "oxygen_bond_angstrom": 1.976, "share_of_its_oxygens_on_Si": 0.2, "share_of_its_oxygens_on_Hf": 0.7}}, "Si_O_Si_bridges": 44, "oxygens_on_one_Si": 7, "O_O_bonds": 0}, "structure_from_the_learned_potentials": {"cell_angstrom": [10.5, 10.5, 30.0], "elements": "Si Si O O Si O Si O Si Si O O O O O O Si O O Si O O Si O O O O O Si O O O O Si O O Si Si O O Si O Si Si O O Si Si O O O O O O Si O O O O O O O Si O O Si O Si Si O O Si O O O O O O Hf O Hf O O O Hf O O O O O O O Hf O O Hf O O O Hf O Hf Hf Hf Hf O Hf O Hf Hf O Hf O O O O O Hf O O Hf Hf O O Hf Hf O O O O O O O O O Hf Hf O O O Hf O Hf Hf O Rb O O Ta O Rb Rb Rb O Rb O Ta O O Rb", "tags": "0101000011100001110111100100111111100110000111000101011000111001111011102221111221112111112212221111212212212112212121122121211112111222112111121111111111111111", "positions_angstrom": [[4.026, 0.804, 6.236], [7.21, 5.474, 9.061], [7.85, 9.579, 5.39], [7.787, 3.954, 9.057], [6.425, 9.243, 6.148], [7.815, 1.216, 8.604], [9.622, 6.257, 6.066], [5.628, 2.714, 8.884], [7.638, 7.966, 10.702], [2.625, 2.698, 10.75], [9.89, 4.706, 12.357], [0.784, 2.546, 5.545], [5.471, 4.987, 5.597], [0.204, 5.222, 5.365], [9.85, 6.064, 7.684], [6.018, 7.839, 10.813], [7.134, 2.468, 9.404], [1.738, 10.024, 9.68], [6.724, 6.075, 7.658], [4.833, 7.196, 9.886], [10.245, 4.372, 9.722], [3.633, 3.913, 10.347], [10.246, 3.67, 11.181], [9.876, 7.841, 5.718], [8.093, 5.905, 5.556], [4.47, 7.638, 8.478], [2.8, 4.302, 5.485], [1.184, 4.244, 7.558], [0.546, 5.489, 13.234], [8.136, 9.27, 9.877], [1.574, 6.127, 9.388], [2.36, 1.986, 9.344], [7.547, 2.579, 13.568], [4.713, 4.032, 9.153], [5.655, 5.321, 9.767], [3.598, 0.368, 7.77], [8.024, 10.09, 8.514], [2.081, 6.578, 10.872], [8.334, 8.218, 12.135], [4.524, 2.376, 6.08], [1.084, 0.961, 5.849], [5.212, 10.276, 5.764], [9.383, 9.387, 5.96], [9.077, 9.635, 12.646], [9.27, 2.407, 11.356], [1.882, 1.309, 14.188], [1.238, 4.073, 5.946], [2.177, 0.593, 8.558], [4.113, 4.438, 7.737], [3.414, 1.887, 11.908], [6.049, 7.687, 5.749], [3.69, 6.767, 10.945], [2.629, 0.649, 5.368], [9.351, 9.65, 14.198], [7.904, 1.936, 12.182], [6.734, 9.429, 7.75], [9.28, 9.691, 7.565], [1.032, 0.646, 7.436], [6.834, 2.261, 10.972], [1.239, 3.08, 11.416], [1.303, 7.943, 11.162], [10.432, 10.447, 5.267], [4.257, 4.004, 6.18], [7.981, 0.304, 12.271], [8.03, 6.535, 9.963], [1.303, 9.53, 11.155], [10.368, 10.0, 11.682], [0.467, 5.274, 8.578], [2.95, 0.812, 13.035], [1.081, 4.411, 14.372], [2.428, 10.013, 12.238], [6.55, 6.152, 6.063], [5.51, 9.788, 23.921], [7.975, 8.369, 22.578], [2.96, 9.912, 24.034], [4.486, 0.174, 19.362], [3.204, 5.23, 18.162], [0.253, 1.202, 22.018], [3.838, 4.723, 20.093], [10.483, 9.939, 24.077], [9.811, 1.365, 23.724], [4.434, 8.724, 16.046], [3.836, 3.221, 15.287], [4.843, 0.942, 16.64], [9.578, 4.702, 23.591], [2.3, 6.612, 20.277], [5.284, 8.456, 18.543], [0.172, 8.087, 21.948], [4.945, 3.235, 19.567], [0.228, 4.768, 21.976], [3.071, 6.569, 23.962], [7.999, 4.517, 22.407], [5.928, 1.557, 19.929], [0.575, 3.028, 23.871], [8.444, 6.394, 24.052], [6.731, 9.973, 22.351], [9.811, 3.075, 19.573], [1.788, 5.61, 12.122], [5.349, 4.992, 21.911], [4.009, 6.883, 16.725], [5.539, 1.313, 22.115], [3.792, 8.24, 20.129], [4.214, 8.251, 23.472], [1.904, 3.024, 22.345], [9.262, 7.9, 19.858], [2.727, 8.278, 22.058], [1.616, 9.975, 22.428], [7.421, 4.837, 18.798], [4.266, 1.065, 23.725], [8.84, 1.182, 19.68], [0.634, 4.592, 17.57], [9.636, 8.044, 23.629], [0.384, 6.454, 23.933], [5.234, 8.508, 21.685], [2.805, 4.816, 22.118], [7.648, 2.591, 20.786], [5.792, 1.755, 24.733], [8.592, 4.499, 20.279], [7.258, 10.452, 20.501], [8.662, 2.974, 24.433], [6.94, 6.343, 22.535], [1.041, 2.918, 18.565], [8.05, 0.884, 23.003], [1.836, 6.609, 16.541], [4.334, 4.952, 23.626], [6.546, 6.681, 18.729], [0.14, 1.107, 18.291], [9.825, 9.857, 19.89], [7.358, 1.441, 18.437], [3.49, 3.029, 23.796], [4.847, 6.476, 19.899], [10.043, 6.008, 19.638], [1.954, 2.62, 16.742], [5.563, 6.781, 23.909], [2.744, 1.16, 22.204], [1.698, 6.479, 22.364], [2.233, 4.614, 15.914], [7.724, 6.601, 20.684], [6.022, 4.308, 24.413], [2.16, 3.299, 20.179], [1.102, 9.841, 18.672], [3.746, 5.777, 15.178], [1.271, 6.321, 18.46], [6.852, 2.822, 23.493], [4.14, 0.564, 14.094], [1.526, 8.751, 14.717], [5.863, 6.206, 16.96], [2.058, 9.796, 20.366], [3.234, 1.542, 15.666], [2.46, 0.085, 17.104], [8.807, 7.262, 15.701], [4.941, 4.507, 12.959], [6.426, 3.456, 16.551], [2.839, 8.4, 18.279], [6.585, 10.202, 14.675], [0.067, 6.818, 13.864], [4.256, 9.869, 17.59], [0.214, 8.085, 18.312], [8.022, 7.941, 18.385], [9.874, 1.977, 15.005]]}, "structure_after_r2SCAN": {"cell_angstrom": [10.5, 10.5, 30.0], "elements": "Si Si O O Si O Si O Si Si O O O O O O Si O O Si O O Si O O O O O Si O O O O Si O O Si Si O O Si O Si Si O O Si Si O O O O O O Si O O O O O O O Si O O Si O Si Si O O Si O O O O O O Hf O Hf O O O Hf O O O O O O O Hf O O Hf O O O Hf O Hf Hf Hf Hf O Hf O Hf Hf O Hf O O O O O Hf O O Hf Hf O O Hf Hf O O O O O O O O O Hf Hf O O O Hf O Hf Hf O Rb O O Ta O Rb Rb Rb O Rb O Ta O O Rb", "tags": "0101000011100001110111100100111111100110000111000101011000111001111011102221111221112111112212221111212212212112212121122121211112111222112111121111111111111111", "positions_angstrom": [[4.026, 0.804, 6.236], [7.22, 5.473, 9.051], [7.85, 9.579, 5.39], [7.802, 3.956, 9.038], [6.425, 9.243, 6.148], [7.815, 1.216, 8.604], [9.622, 6.257, 6.066], [5.628, 2.714, 8.884], [7.673, 7.956, 10.699], [2.678, 2.665, 10.748], [9.997, 4.583, 12.498], [0.784, 2.546, 5.545], [5.471, 4.987, 5.597], [0.204, 5.222, 5.365], [9.85, 6.064, 7.684], [6.058, 7.816, 10.846], [7.141, 2.476, 9.391], [1.827, 9.979, 9.657], [6.724, 6.075, 7.658], [4.868, 7.2, 9.9], [10.287, 4.423, 9.792], [3.655, 3.904, 10.348], [10.327, 3.655, 11.218], [9.876, 7.841, 5.718], [8.093, 5.905, 5.556], [4.526, 7.663, 8.497], [2.8, 4.302, 5.485], [1.184, 4.244, 7.558], [0.697, 5.432, 13.265], [8.137, 9.26, 9.868], [1.607, 6.143, 9.333], [2.346, 1.986, 9.339], [7.669, 2.546, 13.538], [4.722, 4.036, 9.148], [5.671, 5.318, 9.764], [3.598, 0.368, 7.77], [8.024, 10.09, 8.514], [2.107, 6.567, 10.827], [8.421, 8.215, 12.112], [4.524, 2.376, 6.08], [1.084, 0.961, 5.849], [5.212, 10.276, 5.764], [9.383, 9.387, 5.96], [9.181, 9.655, 12.55], [9.32, 2.408, 11.29], [2.11, 1.271, 14.193], [1.238, 4.073, 5.946], [2.177, 0.593, 8.558], [4.113, 4.438, 7.737], [3.509, 1.811, 11.841], [6.049, 7.687, 5.749], [3.711, 6.767, 10.931], [2.629, 0.649, 5.368], [9.529, 9.706, 14.084], [7.984, 1.921, 12.129], [6.734, 9.429, 7.75], [9.28, 9.691, 7.565], [1.032, 0.646, 7.436], [6.869, 2.281, 10.971], [1.3, 3.015, 11.45], [1.322, 7.918, 11.16], [10.432, 10.447, 5.267], [4.257, 4.004, 6.18], [8.056, 0.294, 12.175], [8.051, 6.521, 9.963], [1.379, 9.502, 11.126], [10.428, 10.021, 11.55], [0.467, 5.274, 8.578], [3.101, 0.742, 12.996], [1.403, 4.416, 14.364], [2.486, 9.958, 12.237], [6.55, 6.152, 6.063], [6.009, 9.805, 23.87], [8.474, 8.386, 22.527], [3.459, 9.929, 23.983], [5.001, 0.174, 19.272], [3.725, 5.276, 18.11], [0.749, 1.238, 21.964], [4.339, 4.733, 20.052], [10.982, 9.956, 24.026], [10.31, 1.382, 23.673], [4.91, 8.704, 15.989], [4.174, 3.156, 15.149], [5.204, 0.935, 16.541], [10.077, 4.72, 23.54], [2.794, 6.616, 20.223], [5.743, 8.433, 18.469], [0.667, 8.097, 21.9], [5.436, 3.252, 19.49], [0.728, 4.777, 21.931], [3.57, 6.586, 23.911], [8.498, 4.534, 22.356], [6.419, 1.567, 19.863], [1.074, 3.045, 23.82], [8.943, 6.412, 24.001], [7.23, 9.99, 22.3], [10.294, 3.098, 19.535], [1.805, 5.563, 12.037], [5.854, 4.975, 21.864], [4.476, 6.837, 16.629], [6.038, 1.33, 22.064], [4.296, 8.238, 20.076], [4.714, 8.268, 23.421], [2.403, 3.041, 22.294], [9.734, 7.902, 19.78], [3.226, 8.295, 22.007], [2.115, 9.992, 22.377], [7.913, 4.846, 18.739], [4.765, 1.082, 23.674], [9.323, 1.196, 19.629], [1.141, 4.598, 17.545], [10.136, 8.061, 23.578], [0.883, 6.472, 23.882], [5.737, 8.529, 21.637], [3.304, 4.834, 22.066], [8.125, 2.611, 20.732], [6.291, 1.772, 24.682], [9.07, 4.518, 20.228], [7.746, 10.474, 20.449], [9.161, 2.992, 24.382], [7.44, 6.36, 22.483], [1.507, 2.922, 18.54], [8.549, 0.902, 22.952], [2.322, 6.599, 16.479], [4.833, 4.969, 23.575], [7.022, 6.68, 18.669], [0.601, 1.117, 18.276], [10.294, 9.852, 19.86], [7.842, 1.461, 18.373], [3.99, 3.046, 23.744], [5.358, 6.484, 19.892], [10.541, 6.01, 19.598], [2.368, 2.61, 16.702], [6.062, 6.798, 23.858], [3.244, 1.177, 22.152], [2.197, 6.496, 22.313], [2.637, 4.595, 15.85], [8.212, 6.621, 20.626], [6.522, 4.325, 24.362], [2.66, 3.318, 20.122], [1.564, 9.853, 18.654], [4.209, 5.698, 15.112], [1.756, 6.335, 18.417], [7.351, 2.839, 23.442], [4.349, 0.469, 13.983], [1.648, 8.718, 14.764], [6.344, 6.198, 16.898], [2.546, 9.829, 20.327], [3.566, 1.492, 15.594], [2.869, 0.059, 17.044], [8.707, 7.369, 15.401], [5.326, 4.334, 12.875], [6.768, 3.445, 16.51], [3.308, 8.433, 18.255], [6.856, 10.36, 14.642], [0.206, 6.748, 13.915], [4.691, 9.844, 17.521], [0.709, 8.089, 18.282], [8.504, 7.925, 18.307], [10.129, 2.078, 14.906]]}, "run_times": ["melt and quench of 2 cells with the learned potential PET-MAD, 64 runs (160 atoms): 2,483 to 6,581 s each on 4 vCPUs (AMD EPYC, Intel Xeon).", "r²SCAN relaxation, 122 runs (160 atoms): 119 to 1,539 s each on 16 vCPUs (AMD EPYC, Intel Xeon).", "HSE06 single point, 3 runs (160 atoms): 380 to 467 s each on 16 vCPUs (AMD EPYC)."]}